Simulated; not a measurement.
{"formula": "BaSnSb", "space_group": "P-6m2", "property": "Mössbauer parameters", "of": {"nucleus": "119Sn"}, "method": {"name": "r²SCAN+rVV10", "program": "dft", "known_error": "In our tests its isomer shifts missed 27 measured ones by 0.12 mm/s on average, and its splittings were typically a quarter off, and too large for tin(II)."}, "notes": ["The parameters are for atoms at rest. Velocities are for the γ ray of 23.87 keV. The splitting has the sign of eQVzz, for the excited level's tabulated quadrupole moment Q of −132 mb (Stone, IAEA, INDC(NDS)-0833, 2021).", "The isomer shift is against CaSnO₃ or SnO₂, from the density at the nucleus by a straight line that is fitted to the measured shifts of 27 sites. How well it ranks similar crystals hasn't been tested.", "Spin–orbit coupling is left out, which can move the gradients at and beside Sn and Sb. In our tests it moved some heavy elements' by next to nothing, and Bi's in Bi₂Se₃ by over half."], "structure": {"cell": {"a": 5.151, "c": 4.699}, "sites": [["Ba", "1a", 0, 0, 0], ["Sn", "1d", "1/3", "2/3", 0.5], ["Sb", "1f", "2/3", "1/3", 0.5]], "relaxed_in": "r²SCAN+rVV10", "starting_structure": "a calculated one from the Alexandria database"}, "values": {"sites": {"Sn": {"isomer_shift_mm_per_s": 2.65, "quadrupole_splitting_mm_per_s": 1.3, "Vzz_1e21_V_per_m2": -15.7, "asymmetry": 0, "Vzz_axis": "along c"}}}, "ground_state": {"method": "r²SCAN+rVV10", "program": "dft", "energy_above_hull_meV_per_atom": 104, "magnetic_order": "none"}, "notes_on_the_results": {"notes": ["By Löwdin's projections, Sn's valence shell holds 1.58 s and 2.58 p electrons, of which the p orbital along the axis of Vzz holds 1.04 electrons, and the two across it 0.77 each on average. These counts move charge from anions to cations, so they compare only between sites with like neighbours, and to about 0.03 electron. In our tests such counts followed large changes of a gradient, but not always those of about 10%. In a few test crystals an s electron was worth about +3.6 mm/s of shift, and a p electron −0.4."]}, "run_times": {"this_property": ["r²SCAN+rVV10 single point with electric field gradients (3 atoms, 11,616 k-points): 19 s on 16 vCPUs (Intel Xeon).", "r²SCAN+rVV10 single point with electric field gradients (3 atoms, 4,608 k-points): 50 s on 4 vCPUs (Intel Xeon).", "r²SCAN+rVV10 single point (3 atoms, 2,366 k-points): 38 s on 4 vCPUs (Intel Xeon).", "Together these used 11 vCPU-minutes."]}}